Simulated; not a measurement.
{"formula": "TiPdAuZn", "space_group": "F-43m", "property": "relaxed structure and formation energy", "method": {"name": "r²SCAN", "program": "our DFT code", "known_error": "On alloys and other crystals with few anions or none in our tests, it missed measured formation enthalpies by 0.05 eV per atom and volumes by 1.5% on average. Its competing phases and elements may have used any of our builds. Put on one zero, their energies agreed within 0.13 meV per atom in nine of ten, but about one magnetic run in fifty ended in another state."}, "notes": ["A learned potential took the relaxation's first steps, and DFT finished it. No distortion of lower symmetry was looked for, except any that an order of spins or orbitals brings, so the crystal may be unstable against one.", "The values with spin–orbit coupling rest on a further run, with no atom moved. All the others leave it out. In our tests on six compounds, our DFT code and VASP differed by 0.01 eV per atom on average in the coupling's effect on the formation energy.", "The hull is built from a list of measured and predicted phases of these elements, in the same method. Most of those were relaxed by a learned potential and then loosely by DFT, which in a few left the potential's cell as it was.", "In our tests the cohesive energies of 22 transition metals missed by 0.4 eV per atom on average, and a compound carries its elements' errors in proportion.", "The states at the Fermi level are averaged over about 0.1 eV.", "Our list of phases has no other structure of this formula, so none was compared."], "structure": {"cell": {"a": 6.276}, "sites": [["Ti", "4a", 0, 0, 0], ["Pd", "4c", 0.25, 0.25, 0.25], ["Au", "4d", 0.75, 0.75, 0.75], ["Zn", "4b", 0.5, 0.5, 0.5]], "relaxed_in": "r²SCAN", "before_relaxation": {"source": "a calculated one from the Open Quantum Materials Database", "space_group": "F-43m", "cell": {"a": 6.33}, "sites": [["Ti", "4a", 0, 0, 0], ["Pd", "4c", 0.25, 0.25, 0.25], ["Au", "4d", 0.75, 0.75, 0.75], ["Zn", "4b", 0.5, 0.5, 0.5]]}}, "values": {"formation_energy_eV_per_atom": -0.481, "energy_above_hull_meV_per_atom": 56, "cohesive_energy_eV_per_atom": 3.9, "band_gap_eV": 0.0, "states_at_fermi_level_per_eV_per_atom": 0.74, "unenhanced_sommerfeld_coefficient_mJ_per_K2_per_mol_of_atoms": 1.74, "density_g_per_cm3": 11.19, "volume_Å3_per_atom": 15.45, "magnetic_order": "none", "formation_energy_with_spin_orbit_eV_per_atom": -0.498, "band_gap_with_spin_orbit_eV": 0.0, "states_at_fermi_level_with_spin_orbit_per_eV_per_atom": 0.72, "dimensions_of_bonding": 3, "is_polar": false, "nearest_neighbours_Å": {"Pd–Zn": 2.72, "Ti–Au": 2.72, "Ti–Pd": 2.72}, "neighbours": {"Ti": "4 Au at 2.72 Å, 4 Pd at 2.72 Å and 6 Zn at 3.14 Å", "Pd": "4 Ti at 2.72 Å, 4 Zn at 2.72 Å and 6 Au at 3.14 Å", "Au": "4 Ti at 2.72 Å, 4 Zn at 2.72 Å and 6 Pd at 3.14 Å", "Zn": "4 Pd at 2.72 Å, 4 Au at 2.72 Å and 6 Ti at 3.14 Å"}, "lowest_mixture_of_other_formulas": [{"formula": "TiAu", "space_group": "Pmma", "share_of_atoms": 0.5, "formation_energy_eV_per_atom": -0.478, "structure_is_from": "the Materials Project"}, {"formula": "PdZn", "space_group": "P4/mmm", "share_of_atoms": 0.5, "formation_energy_eV_per_atom": -0.596, "structure_is_from": "the Materials Project"}], "energy_above_that_mixture_meV_per_atom": 56}, "notes_on_the_results": {"notes": ["The formation energy is relative to ω-Ti (lower in r²SCAN than its usual form), fcc Pd (ferromagnetic in r²SCAN, unlike the real metal; the moments lower that metal by about 10 meV per Pd atom), fcc Au and hcp Zn.", "No lower state came from starting with parallel or opposed spins. The first, coarse run had moments, which died in the relaxation."]}, "run_times": {"relaxation_and_ground_state": ["The learned potential PET-MAD, first guess at the structure, which DFT may not use (4 atoms): 11 s on 4 vCPUs (AMD EPYC).", "Our DFT code, r²SCAN single point, 7 runs: from 4 s (4 atoms, 8×8×8 k-mesh, light settings) to 21 s (8 atoms, 256 k-points, spin-polarised, light settings) on 4 vCPUs, summing to 61 s.", "Our DFT code, r²SCAN relaxation, 3 runs (4 atoms): from 13 s (9×9×9 k-mesh, spin-polarised, 4 steps) to 18 s (15×15×15 k-mesh, 5 steps) on 4 vCPUs, summing to 47 s.", "Our DFT code, r²SCAN single point with band energies (4 atoms, 9×9×9 k-mesh, bands at 132 k-points): 8 s on 4 vCPUs (AMD EPYC).", "Our DFT code, r²SCAN single point with density of states (4 atoms, 13×13×13 k-mesh): 12 s on 4 vCPUs (AMD EPYC).", "Our DFT code, r²SCAN+SOC single point with density of states (4 atoms, 13×13×13 k-mesh): 13 s on 16 vCPUs (Intel Xeon).", "Together these used 13 vCPU-minutes."]}}